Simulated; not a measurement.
{"formula": "Ag2ZnSnTe3S", "space_group": "Cm", "property": "Mössbauer parameters", "of": {"nucleus": "119Sn"}, "method": {"name": "r²SCAN+rVV10", "program": "dft", "known_error": "In our tests its isomer shifts missed 27 measured ones by 0.12 mm/s on average, and its splittings were typically a quarter off, and too large for tin(II)."}, "notes": ["The parameters are for atoms at rest. Velocities are for the γ ray of 23.87 keV. The splitting has the sign of eQVzz, for the excited level's tabulated quadrupole moment Q of −132 mb (Stone, IAEA, INDC(NDS)-0833, 2021).", "The isomer shift is against CaSnO₃ or SnO₂, from the density at the nucleus by a straight line that is fitted to the measured shifts of 27 sites. How well it ranks similar crystals hasn't been tested.", "Spin–orbit coupling is left out, which can move the gradients at and beside Sn and Te. In our tests it moved some heavy elements' by next to nothing, and Bi's in Bi₂Se₃ by over half.", "Where the asymmetry is near 1, the signs and Vzz's axis say little.", "The remaining notes are on the crystal's structure and ground state.", "r²SCAN+rVV10 puts Cu's and Ag's filled d levels too high, so such a compound's gap is typically 0.6 to 1.1 eV too narrow, and can close."], "values": {"sites": {"Sn": {"isomer_shift_mm_per_s": 1.86, "quadrupole_splitting_mm_per_s": -0.32, "Vzz_1e21_V_per_m2": 3.48, "asymmetry": 0.85, "Vzz_axis": "along c"}}}, "structure": {"cell": {"a": 8.418, "b": 8.656, "c": 7.628, "beta": 123.26}, "sites": [["Ag", "4b", 0, 0.2216, 0], ["Zn", "2a", 0.4659, 0, 0.4602], ["Sn", "2a", 0.9992, 0, 0.4731], ["Te", "2a", 0.6027, 0, 0.2151], ["Te", "4b", 0.1098, 0.262, 0.721], ["S", "2a", 0.1317, 0, 0.2521]], "relaxed_in": "r²SCAN+rVV10", "starting_structure": "a calculated one from the Open Quantum Materials Database"}, "ground_state": {"method": "r²SCAN+rVV10", "program": "dft", "energy_above_hull_meV_per_atom": 100, "magnetic_order": "none"}, "notes_on_the_results": {"notes": ["By Löwdin's projections, Sn's valence shell holds 1.36 s and 2.13 p electrons, of which the p orbital along the axis of Vzz holds 0.65 electrons, and the two across it 0.74 each on average. These counts move charge from anions to cations, so they compare only between sites with like neighbours, and to about 0.03 electron. In our tests an imbalance of under 0.2 electron followed the gradient poorly. In a few test crystals an s electron was worth about +3.6 mm/s of shift, and a p electron −0.4."]}, "run_times": {"this_property": ["r²SCAN+rVV10 single point with electric field gradients, 2 runs (8 atoms): 30 s (864 k-points) and 50 s (1,800 k-points) on 16 vCPUs (AMD EPYC).", "r²SCAN+rVV10 single point (8 atoms, 384 k-points): 24 s on 16 vCPUs (AMD EPYC).", "Together these used 28 vCPU-minutes."]}}